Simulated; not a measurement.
{"formula": "Ta4FeNi", "space_group": "I422", "property": "Bader charges", "method": {"name": "r²SCAN, with Bader's analysis of the density", "program": "our DFT code", "known_error": "In our tests on over 100 crystals, our DFT code's and VASP's mean charges of an element differed by 0.01 e in the median, and by about 0.3 e at most, in perchlorates, where our DFT code's match a calculation with all the electrons."}, "notes": ["A Bader charge is not an oxidation state: in a salt it's usually smaller, and in an alloy it also counts how the atoms share the space.", "Our own script averages the atoms' charges, and gives any maximum of the density on a bond between two like atoms of a non-metal or metalloid to those atoms.", "Electrons between the atoms, as in an electride, count as an atom's unless the density has a maximum there.", "The values leave out spin–orbit coupling.", "The remaining notes are on the crystal's structure and ground state.", "r²SCAN puts the magnetic metals Cr, Fe and Co too low in energy beside many of their compounds, so one that has been made can seem unstable, most of all where that element is among its competing phases."], "structure": {"cell": {"a": 6.101, "c": 4.968}, "sites": [["Ta", "8j", 0.1613, 0.6613, 0.25], ["Fe", "2a", 0, 0, 0], ["Ni", "2b", 0, 0, 0.5]], "relaxed_in": "r²SCAN", "starting_structure": "a guess, made by putting other elements into another crystal's structure, and relaxing or resizing it with learned potentials"}, "values": {"mean_charges_e": {"Ta": 0.63, "Fe": -1.18, "Ni": -1.35}, "mean_basin_volumes_Å3": {"Ta": 16.0, "Fe": 14.2, "Ni": 14.2}}, "ground_state": {"method": "r²SCAN", "program": "our DFT code", "energy_above_hull_meV_per_atom": 39, "magnetic_order": "none"}, "run_times": {"this_property": ["Our DFT code, r²SCAN single point with Bader charges (6 atoms, 10×10×10 k-mesh): 46 s on 4 vCPUs (AMD EPYC)."]}}